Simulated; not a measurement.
{"formula": "MnS", "space_group": "Fm-3m", "property": "the elastic constants, and the bulk, shear and Young's moduli", "method": {"name": "small strains, starting from the crystal as relaxed in OFR2", "program": "VASP 6.6.1", "run_in": "OFR2", "as_run": ["VASP strained the relaxed crystal, in OFR2."], "in_general": "The cell is strained slightly along each independent direction, its atoms are relaxed, and the elastic constants are read from the stresses, in the ground state's own method and magnetic order. The moduli are Hill's means for a dense polycrystal at 0 K. They say how a perfect crystal gives at first, and nothing of when it yields or breaks. Our DFT code, VASP or ABINIT gives the forces and stresses, and our own scripts fit the constants to them. Outside our DFT code they also relax the atoms, and they correct VASP's stress for its cutoff."}, "notes": ["VASP strained the relaxed crystal, in OFR2."], "caution": "Some of these results are doubtful; see the notes after them.", "structure": {"cell": {"a": 5.086}, "sites": [["Mn", "4a", 0, 0, 0], ["S", "4b", 0.5, 0.5, 0.5]], "relaxed_in": "OFR2", "starting_structure": "a measured one from the Crystallography Open Database"}, "values": {"bulk_modulus_in_GPa": null, "shear_modulus_in_GPa": null, "Young's_modulus_in_GPa": null}, "notes_on_the_results": {"notes": ["Stiffness: no reliable result. A strained cell lies 0.7 meV per atom higher than it would if its stress were linear in the strain, so the stresses give no reliable elastic constants. That can happen where a strain lets an open shell's orbitals or spins settle into another state, or where the crystal is near an instability.", "A linear fit to the stresses all the same gives, in GPa, C₁₁ = 164, C₁₂ = 50.6, C₄₄ = 41.5 (atoms relaxed under strains of about 1%, averaged over magnetic domains). Hill's mean of those gives a bulk modulus of 88.5 GPa and a shear modulus of 47.1 GPa. These numbers may be far off, and don't count as results."]}, "run_times": {"this_calculation": ["The learned potential PET-OMat, finite-difference Hessian to precondition DFT's relaxation, 5 runs (4 atoms): 1 s each on 4 vCPUs (Intel Xeon), summing to 5 s.", "VASP, OFR2 relaxation in a fixed cell for the elastic constants, 5 runs (4 atoms, 256 k-points, spin-polarised, 1 step): 72 s to 6.8 min each on 16 vCPUs, summing to 22 min.", "Together these used 5.9 vCPU-hours."]}}